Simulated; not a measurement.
{"film": "amorphous In–Ga oxide (In:Ga = 3:1)", "defect": "an added O₂ molecule", "series": "O₂ molecules in amorphous In–Ga oxide (In:Ga = 3:1), from site to site", "method": "Plane-wave PAW DFT in our DFT code, at the one k-point (¼, ¼, ¼) and at the film's own fixed lattice. r²SCAN found the structures, with the middle of a smooth cutoff at 330 eV in the searches and then at 540 eV. HSE06, DD-PBE0 and HISS are single points at those structures, at 510 eV. DD-PBE0 has 1/ε∞ = 0.255 of exact exchange, by the film's calculated ε∞, and HISS is a double range-separated hybrid. An even number of electrons was relaxed without spin, and then tested for a lower magnetic state in r²SCAN, but not in the hybrids. \"HSE06, relaxed\" is no single point, but has each structure converged again in HSE06. At each charge DFT relaxed starting structures about the site. Where a first round of those gave a form of the wanted sort, with an even number of electrons, a learned potential proposed more. The lowest form of that sort was taken, which needn't be the lowest in the cell. Where hops were searched, it then settled, step by step, into any lower minimum that it reaches with its charge kept, either over less than 0.2 eV or, if that minimum is no hop away, by a way no higher than its lowest hop. The film wasn't annealed about it. The two added O stay bonded: as a molecule at 0, a superoxide at −1 and a peroxide at −2. Unlike other even forms, the molecule was relaxed with spin, as a triplet, and has to keep at least 1.4 of its spin of 2 on its own atoms. Two separate added O may lie lower, and so may the charge −4, as two oxide ions. The first starts lay within about 3.5 Å of the chosen O, and were followed wherever they relaxed to. No dispersion correction was added, which would lower a molecule's energy in the film. Its turning and rattling are treated as harmonic vibrations, which is crude in a wide void. A formation energy has the Fermi level at the same method's conduction edge, counts O from ½O₂ at rest, and has Kumagai and Oba's correction for a charge's images. A level (q/q′) is the Fermi level at which those charges' lowest forms tie. Unless they say otherwise, levels are counted from the same method's conduction edge in the perfect cell, with its atoms at rest, so a positive one is in the band. The valence edge is that cell's highest filled level, and a level under it means that the holes would rather be in the band. Two charges' forms may lie at different places, and what is calculated from both then includes the energy of that move. The edges are from a 2×2×2 mesh through Γ. Electrons that spread over more than a quarter of the atoms are the band's, and give no value. Atoms' charges and spins, lengths and harmonic wavenumbers are r²SCAN's, the last with all but the defect's own atoms held. A free energy adds the ideal gases, those atoms' modes and an O₂'s spin states, less the chosen O's three modes for each O of the film that those atoms include or replace, and no other change in the film's vibrations or edges. To see whether the glass itself had relaxed, each of r²SCAN's forms was undone and relaxed, which can miss a gain. A form one hop away wasn't, and may include one. It's the end of a hop that was recorded, and others may end lower. In, Ga and Zn count as bonded to O, F or N within 2.65, 2.35 and 2.5 Å, and to Cl within 0.35 more. Two anions are bonded within 2.1 Å, or 2.3 with Cl. A metal's count of O leaves out an added O₂. Its bond to O is broken or made if it passes that length by 0.15 Å on both sides. Coordinates are in Å from the middle of the defect's anions, or from the O that has most of a lone hole, as are a form's distances to the chosen site and to other forms. The film's change leaves out any atom that is added or taken out, with its bonds.", "film's_making": "The film is modelled by 8 cubic, periodic and stoichiometric cells of 180 atoms, with no surface and no hydrogen of their own. A learned potential cooled each from a melt, at 10 K/ps from 1,900 to 700 K, at no pressure. r²SCAN relaxed the cells to zero pressure, though a cube keeps a shear stress of about 1 GPa, and aged them: it put a vacancy (neutral, and +2) or a proton at each O, or a hydride beside each metal atom, relaxed, undid that and relaxed again, and kept any form that was over 0.04 eV lower with no O–O or metal–metal bond. A wider search can still find lower ones. A sputtered or ALD film isn't made so, and its structure may differ.", "known_errors": "At 30 sites of ten such defects in three compositions, r²SCAN's search was repeated with up to twice the starts and other random shakes. Of their 55 forms, 51 kept their energy within 0.05 eV. The other four differed by 0.3 to 0.5 eV (20 to 35% of r²SCAN's mean gap), two each way, so a search can miss a lower form. In cells four times as large, relaxed again in r²SCAN at the lower cutoff and with no new search, 55 formation energies moved by 0.13 eV, and 39 levels by 0.12 (root mean squares; both about 9% of that gap). Those of charged added O, of two holes and of two trapped electrons moved by up to 0.5. At the same structures, 16 r²SCAN levels differed in VASP by 0.04 eV, and 47 formation energies by 0.08 (root mean squares; 3 and 6% of that gap). From each method's conduction edge, 27 two-electron levels of added O, and of N, F or Cl in an O's place, lay on average 0.60 eV higher in r²SCAN than in the RPA with G₀W₀'s edge, and 0.42 higher in HSE06 (20 and 14% of G₀W₀'s gap). DD-PBE0's and HISS's differed from the RPA's by 2 and 4% of it (root mean squares).", "lab_check": "No energy or level of this defect in an amorphous film was compared with a measurement, so those and their trends with composition are unchecked. We found no sound measured energy of a peroxide of In, Ga or Zn. In crystals, the enthalpies of making Li₂O₂, SrO₂ and BaO₂ from their metals' oxides and O₂ were compared with measured ones, at 298 K and with r²SCAN's harmonic modes. HSE06's were too high by 0.29 eV for each added O (a root mean square; 49% of their size), which misses our bar of 0.2 eV, DD-PBE0's by 49%, HISS's by 41% and r²SCAN's by 27%. HSE06's changes between metals were off by 17% of the measured changes, within our bar of 50%. HSE06's gap of amorphous InGaZnO₄ is 21% under measured ones, and DD-PBE0's and HISS's are 8 to 9% over.", "cell": {"atoms": "In54 Ga18 O108", "side_Å": 13.28, "film's_density_g/cm³": 6.51}, "site": "cell 6, site 107, an O that was chosen beside its cell's widest void", "cell's_gap_eV": {"r²SCAN": 1.39, "HSE06": 2.37, "DD-PBE0": 3.1, "HISS": 3.29, "HSE06, relaxed": 2.41}, "calculated_static_permittivity_in_the_correction": 15.0, "charges": [{"charge": "0", "starting_structures": "46, of which 3 shared their charge with a band, or had another spin on the molecule", "it_is": "a triplet O₂ molecule", "bonds": ["O–O at 1.246 Å"], "its_anions": [{"atom": "O", "its_metals_(and_how_many_O_each_has)": "In at 2.36 Å (5 O)", "Bader_charge_e": -0.19, "spin": 0.76}, {"atom": "O", "its_metals_(and_how_many_O_each_has)": "In at 2.50 Å (5 O)", "Bader_charge_e": -0.2, "spin": 0.72}], "from_the_chosen_site_Å": 2.77, "film's_change": {"furthest_move": "O by 0.58 Å", "move_over_0.5_Å": "1 O", "bonds_broken": "1 In–O", "bonds_made": "1 In–O"}, "atoms_within_3.5_Å_xyz": "O -0.17 0.11 0.59; O 0.17 -0.11 -0.59; In -1.58 -1.79 -1.19; O 2.48 -0.14 1.12; In 0.98 -0.91 2.38; O -2.18 0.64 1.53; O -0.63 -2.65 0.47; O -2.37 0.18 -1.54; Ga 2.84 -0.22 -0.68; O 0.93 2.66 0.84; O 2.19 1.24 -1.55; Ga 1.13 2.59 -0.94; In -0.78 2.31 2.00; O 2.29 -1.96 -1.15; O -0.19 -1.37 -2.93; O -0.39 2.54 -2.00; O -0.05 0.70 3.28; In -0.90 0.81 -3.14", "its_own_atoms'_wavenumbers_cm⁻¹": [1309, 342, 252, 203, 184, 152], "formation_energy_eV": {"r²SCAN": 1.07, "HSE06": 1.7, "DD-PBE0": 1.7, "HISS": 1.7, "HSE06, relaxed": 1.61}, "to_add_for_a_free_energy_eV": {"against": "0.2 bar of O₂", "100 °C": 0.68, "250 °C": 0.93}}, {"charge": "−1", "starting_structures": "15, of which 2 shared their charge with a band, or had another spin on the molecule", "it_is": "a superoxide ion", "bonds": ["O–O at 1.321 Å"], "its_anions": [{"atom": "O", "its_metals_(and_how_many_O_each_has)": "In at 2.28 Å (5 O), In at 2.33 Å (5 O)", "Bader_charge_e": -0.49, "spin": 0.34}, {"atom": "O", "its_metals_(and_how_many_O_each_has)": "In at 2.41 Å (6 O)", "Bader_charge_e": -0.33, "spin": 0.54}], "from_the_chosen_site_Å": 2.69, "film's_change": {"furthest_move": "O by 1.11 Å", "move_over_0.5_Å": "7 O", "bonds_broken": "4 In–O and 2 Ga–O", "bonds_made": "6 In–O"}, "its_own_atoms'_wavenumbers_cm⁻¹": [1165, 421, 263, 244, 201, 166], "highest_filled_Kohn–Sham_level,_where_it's_over_the_valence_edge_and_lies_at_the_defect,_from_the_conduction_edge_eV": {"r²SCAN": -0.98, "HSE06": -2.12, "DD-PBE0": -2.88, "HSE06, relaxed": -2.01}, "formation_energy_eV": {"r²SCAN": 0.23, "HSE06": 0.36, "DD-PBE0": 0.0, "HISS": -0.51, "HSE06, relaxed": 0.31}, "of_which_the_images'_correction_in_r²SCAN_eV": 0.02, "to_add_for_a_free_energy_eV": {"against": "0.2 bar of O₂"}}, {"charge": "−2", "starting_structures": "49", "it_is": "a peroxide ion", "bonds": ["O–O at 1.462 Å"], "its_anions": [{"atom": "O", "its_metals_(and_how_many_O_each_has)": "In at 2.18 Å (5 O), In at 2.26 Å (5 O)", "Bader_charge_e": -0.71}, {"atom": "O", "its_metals_(and_how_many_O_each_has)": "Ga at 2.05 Å (4 O), In at 2.15 Å (5 O)", "Bader_charge_e": -0.74}], "from_the_chosen_site_Å": 2.84, "film's_change": {"furthest_move": "O by 1.10 Å", "move_over_0.5_Å": "11 O", "bonds_broken": "5 In–O and 2 Ga–O", "bonds_made": "6 In–O"}, "atoms_within_3.5_Å_xyz": "O -0.07 -0.72 0.08; O 0.07 0.72 -0.08; In 1.13 -1.11 1.86; In -0.45 1.98 1.59; Ga 1.10 2.08 -1.21; In -1.21 -1.99 -1.40; O 2.72 -0.12 0.88; O -2.38 1.10 1.27; O -2.27 -0.09 -1.86; O 0.16 0.47 2.93; O 2.32 0.91 -1.91; Ga 3.00 -0.47 -0.91; Ga -3.18 0.21 -0.14; O 0.91 3.07 0.33; O -0.55 -3.21 0.21; O -0.31 2.19 -2.42", "its_own_atoms'_wavenumbers_cm⁻¹": [904, 504, 458, 330, 189, 187], "highest_filled_Kohn–Sham_level,_where_it's_over_the_valence_edge_and_lies_at_the_defect,_from_the_conduction_edge_eV": {"r²SCAN": -0.59, "HSE06": -1.68, "DD-PBE0": -2.44, "HISS": -2.75}, "formation_energy_eV": {"r²SCAN": 0.0, "HSE06": 0.08, "DD-PBE0": -0.6, "HISS": -1.1}, "of_which_the_images'_correction_in_r²SCAN_eV": 0.17, "to_add_for_a_free_energy_eV": {"against": "0.2 bar of O₂"}}], "between_the_charges'_forms_in_r²SCAN_Å": {"0 and −1": 0.5, "0 and −2": 0.6, "−1 and −2": 0.2}, "levels_from_the_conduction_edge_eV": {"(0/−2)": {"r²SCAN": -0.53, "HSE06": -0.81, "DD-PBE0": -1.15, "HISS": -1.4}, "(0/−1)": {"r²SCAN": -0.84, "HSE06": -1.34, "DD-PBE0": -1.7, "HISS": -2.21, "HSE06, relaxed": -1.3}, "(−1/−2)": {"r²SCAN": -0.23, "HSE06": -0.28, "DD-PBE0": -0.6, "HISS": -0.59}}, "correlation_energy_U,_the_second_electron's_level_less_the_first's_eV": {"r²SCAN": 0.61, "HSE06": 1.06, "DD-PBE0": 1.1, "HISS": 1.63}, "stablest_of_these_charges_at_the_conduction_edge,_before_any_hop": {"r²SCAN": "−2", "HSE06": "−2", "DD-PBE0": "−2", "HISS": "−2"}, "those_methods_agree_on_it": true, "notes": ["At charge −1, the film doesn't go back once the defect is undone, but in r²SCAN stays 0.46 eV over where it began.", "At charge −2, relaxing in HSE06 led to another structure, with a move of 1.0 Å, so that has no value.", "At charge −2, the film doesn't go back once the defect is undone, but in r²SCAN stays 0.14 eV over where it began."], "note_on_the_runs": "A run of rough relaxations has up to four, with the time of all and the steps of the longest.", "run_times": ["rough r²SCAN relaxations of a search, in our DFT code, 14 runs (180 to 182 atoms): 71 to 1,377 s each on 8 vCPUs (AMD EPYC, Intel Xeon).", "rough r²SCAN relaxations of a search, in our DFT code, 35 runs (180 to 182 atoms): 135 to 2,620 s each on 4 vCPUs (AMD EPYC, Intel Xeon).", "relaxations with a learned potential, and not DFT, 2 runs (182 atoms): 7 to 8 s each on one shared H100.", "r²SCAN relaxation and single point, in our DFT code (182 atoms): 783 s on 16 vCPUs (Intel Xeon).", "single points in HSE06, DD-PBE0, HISS, with the search for lower states, in our DFT code, 3 runs (182 atoms): 50 to 343 s each on one H100.", "HSE06 relaxation and single point, in our DFT code, 3 runs (182 atoms): 25 to 145 s each on one H100.", "r²SCAN force constants by finite differences, in our DFT code, 4 runs (180 to 182 atoms): 828 to 2,059 s each on 8 vCPUs (AMD EPYC, Intel Xeon).", "r²SCAN relaxation and single point, in our DFT code, 5 runs (180 to 182 atoms): 212 to 1,301 s each on 8 vCPUs (AMD EPYC, Intel Xeon).", "the molecule O₂ in each method, in our DFT code (2 atoms): 43 s on one H200.", "single points in HSE06, DD-PBE0, HISS, with the search for lower states, in our DFT code (180 atoms): 37 s on one H200.", "HSE06 relaxation and single point, in our DFT code (180 atoms): 20 s on one H200.", "single points in r²SCAN, HSE06, DD-PBE0, HISS, with the search for lower states, in our DFT code (180 atoms): 144 s on one H200.", "single points in HSE06, with the search for lower states, in our DFT code (180 atoms): 40 s on one H200."]}